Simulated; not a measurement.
{"formula": "MgCd3", "space_group": "P6_3/mmc", "property": "vacancy", "of": {"defect": "Cd vacancy", "charge": 0}, "method": {"name": "r²SCAN supercell, relaxed in a fixed cell", "program": "dft", "known_error": "In 25 pure metals the vacancy's energy was 0.3 eV from the measured one on average and up to 1.1 eV off; no alloy or metallic compound was checked, and of magnetic compounds only two oxides, whose O vacancies were 0.3 and 0.9 eV too high."}, "notes": ["It is in a supercell of 48 atoms that repeats every 9.8 Å.", "Its cell was run without spin, so no moment was looked for.", "In the compound the chemical potential of Cd is at most its element's, and wherever it is lower, the vacancy costs less by as much."], "structure": {"cell": {"a": 6.308, "c": 4.879}, "sites": [["Mg", "2c", "1/3", "2/3", 0.25], ["Cd", "6h", 0.833, 0.666, 0.25]], "relaxed_in": "r²SCAN", "starting_structure": "a measured one from the Crystallography Open Database"}, "values": {"formation_energy_with_its_atom_put_in_its_element_eV": 0.3, "the_same_with_no_atom_moved_eV": 0.44, "element_as": "hcp Cd (space group P6_3/mmc)", "change_of_net_moment_muB": null}, "ground_state": {"method": "r²SCAN", "program": "dft", "energy_above_hull_meV_per_atom": 0, "magnetic_order": "none"}, "notes_on_the_results": {"notes": ["Relaxing moves the nearest atoms: 4 Mg by 0.10 Å inwards on average; 8 Cd by 0.05 Å inwards on average.", "A learned potential (PET-OMat) gave DFT its first guess, and found no other low minimum by pushing the atoms around this vacancy."]}, "run_times": {"this_property": ["The learned potential PET-OMat, relaxations of a supercell with a vacancy (47 atoms, 1 defect position): 27 s on 16 vCPUs (AMD EPYC).", "r²SCAN relaxation in a fixed cell, 2 runs (3×3×3 k-mesh): 36 s (47 atoms, 3 steps) and 54 s (48 atoms, 4 steps) on 16 vCPUs (AMD EPYC).", "r²SCAN single point, 2 runs (8 atoms): 8 s (162 k-points) and 16 s (972 k-points) on 4 vCPUs (AMD EPYC).", "r²SCAN single point, 2 runs (47 atoms): 27 s (3×3×3 k-mesh) and 2.4 min (162 k-points) on 16 vCPUs (AMD EPYC).", "Together these used 78 vCPU-minutes.", "Its runs, timed or not, include those on the perfect crystal, but not any shared ones behind its element's energy."]}}